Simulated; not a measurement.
{"formula": "EuS", "space_group": "Fm-3m", "property": "the optical frequencies, with the atoms that move in each", "method": {"name": "lattice dynamics at Γ, starting from the crystal as relaxed in AM05", "program": "VASP 6.6.1", "run_in": "AM05", "as_run": ["VASP calculated the vibrations at Γ from displacements in AM05, for the relaxed crystal, in its magnetic order."], "in_general": "The harmonic frequencies at the zone centre of the primitive cell are calculated in the ground state's own method and magnetic order, for a metal or an insulator. They leave out the longitudinal shift, anharmonicity and the rest of the zone, so they can't show that a crystal is stable. Against 15 or more crystals' measurements, r²SCAN's and HSE06's highest frequency was typically 2 or 3% off, more if soft. Our DFT code gives the force constants, or VASP the forces on displaced atoms, from which our own scripts take them. The scripts impose the crystal's symmetry and the acoustic sum rule, and find the modes.", "caveats": ["The ground state's runs didn't search the filling of the open d or f shell, so a state of lower energy, perhaps with a gap, may have been missed."]}, "notes": ["VASP calculated the vibrations at Γ from displacements in AM05, for the relaxed crystal, in its magnetic order."], "values": {"lowest_optical_vibration_at_Γ_in_cm⁻¹": 216, "highest_vibration_at_Γ_without_the_longitudinal_shift_in_cm⁻¹": 216}, "structure": {"cell": {"a": 5.739}, "sites": [["Eu", "4a", 0, 0, 0], ["S", "4b", 0.5, 0.5, 0.5]], "relaxed_in": "AM05", "starting_structure": "a measured one from the Crystallography Open Database"}, "notes_on_the_results": {"notes": ["Optical vibrations at Γ in cm⁻¹: 216 (×3). Its kinetic energy is 83% S and 17% Eu.", "Each element's frequency in cm⁻¹, if one of its atoms moved in every primitive cell, all in step, with the other atoms held, as a root mean square over sites and directions: Eu 90 and S 196. The root mean square of all the frequencies at Γ, with the three acoustic ones as zero, is 153 cm⁻¹."]}, "run_times": {"this_calculation": ["VASP, AM05 forces in one displaced cell for Γ phonons, 2 runs (2 atoms, 16×16×16 k-mesh, spin-polarised): 69 s each on 16 vCPUs."]}}